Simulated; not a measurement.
{"formula": "NbPd3", "space_group": "I4/mmm", "property": "Raman spectrum", "method": {"name": "harmonic modes at Γ, from force constants by perturbation theory in r²SCAN", "program": "The DFT code, with our own scripts for the modes and their symmetries", "known_error": "In our tests on 8 metals, half of 23 measured Raman lines were met within 2.1%, but three were 13 to 15% off."}, "notes": ["The lines' areas aren't calculated.", "The k-points can move a metal's low modes far: in our tests a denser mesh raised one by half in one metal, and made a large imaginary one real in another."], "caution": "Some of these results are doubtful; see the notes after them.", "structure": {"cell": {"a": 3.901, "c": 8.027}, "sites": [["Nb", "2a", 0, 0, 0], ["Pd", "2b", 0, 0, 0.5], ["Pd", "4d", 0, 0.5, 0.25]], "relaxed_in": "r²SCAN", "starting_structure": "a measured one from the Crystallography Open Database"}, "values": {"lines_allowed_by_symmetry": 2, "strongest_line_cm-1": null, "strongest_line_percent_of_area": null, "strongest_line_efficiency_1e-9_per_cm_per_sr": null, "total_efficiency_1e-9_per_cm_per_sr": null, "lines": [{"frequency_cm-1": 151, "symmetry": "B1g", "kinetic_energy_and_motion": "Pd 100%"}, {"frequency_cm-1": 206, "symmetry": "Eg", "kinetic_energy_and_motion": "Pd 100%"}], "optical_modes_by_where_symmetry_allows_them": {"Raman": "B1g + Eg", "infrared": "2A2u + 2Eu"}}, "ground_state": {"method": "r²SCAN", "program": "dft", "energy_above_hull_meV_per_atom": 0, "magnetic_order": "none"}, "notes_on_the_results": {"notes": ["In r²SCAN the crystal has no gap, so any laser would be in resonance.", "A separate calculation of its harmonic spectrum, by frozen waves, found no imaginary mode at its own wavevectors."]}, "run_times": {"this_property": ["r²SCAN DFPT Γ-point phonons with their ground state (4 atoms, 3,456 k-points): 2.5 min on 16 vCPUs (AMD EPYC)."]}}